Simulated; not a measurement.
{"formula": "Ca2CoSi2O7", "space_group": "P-42_1m", "property": "electric field gradients and quadrupole couplings", "method": {"name": "r²SCAN+U (U = 2.3 eV on Co)", "program": "dft", "known_error": "In our tests on 74 crystals, none a known magnet or with a U, 83 quadrupole couplings lay typically 10% from the measured ones, but small ones can be far off, and in four salts with nearly degenerate d orbitals Fe's Mössbauer splittings were mostly 1.6 to 3 times too large."}, "notes": ["The gradients are for atoms at rest. Vzz is the tensor's principal value of largest size. A coupling is the size of eQVzz/h, for the isotope's tabulated quadrupole moment Q (Stone, IAEA, INDC(NDS)-0833, 2021). A site's number counts its element's sites in the structure's order.", "The gradients are those of the magnetic state, whose order, uneven filling of the orbitals or slight distortion can give a site a gradient or an asymmetry that the structure's symmetry forbids. Where it makes a site's atoms differ, the largest is given. An NQR line leaves out the hyperfine field of that order, which would split it.", "The remaining notes are on the crystal's structure and ground state.", "In our tests on oxides, the gap in r²SCAN with a U missed measured ones by 0.5 eV on average, and was about as often too wide as too narrow.", "r²SCAN+U can choose the wrong magnetic order, or give one to a crystal that really has none."], "caution": "Some of these results are doubtful; see the notes after them.", "values": {"sites": {"Ca": {"Vzz_1e21_V_per_m2": -2.85, "asymmetry": 0.5, "isotope": "43Ca", "quadrupole_coupling_size_MHz": 2.81, "highest_NQR_line_MHz": 0.588}, "Co": {"Vzz_1e21_V_per_m2": 1.04, "asymmetry": 0.0, "Vzz_axis": "along c", "isotope": "59Co", "quadrupole_coupling_size_MHz": 10.5, "highest_NQR_line_MHz": 2.26}, "Si": {"Vzz_1e21_V_per_m2": 3.74, "asymmetry": 0.89}, "O1": {"Vzz_1e21_V_per_m2": 5.96, "asymmetry": 0.32, "isotope": "17O", "quadrupole_coupling_size_MHz": 3.69, "highest_NQR_line_MHz": 1.09}, "O2": {"Vzz_1e21_V_per_m2": 3.45, "asymmetry": 0.18, "isotope": "17O", "quadrupole_coupling_size_MHz": 2.14, "highest_NQR_line_MHz": 0.637}, "O3": {"Vzz_1e21_V_per_m2": 3.35, "asymmetry": 0.59, "isotope": "17O", "quadrupole_coupling_size_MHz": 2.07, "highest_NQR_line_MHz": 0.587}}}, "structure": {"cell": {"a": 7.832, "c": 5.003}, "sites": [["Ca", "4e", 0.1692, 0.6692, 0.4992], ["Co", "2a", 0, 0, 0], ["Si", "4e", 0.3592, 0.8592, 0.0699], ["O", "2c", 0, 0.5, 0.8147], ["O", "4e", 0.3571, 0.8571, 0.7506], ["O", "8f", 0.0817, 0.1863, 0.7755]], "relaxed_in": "r²SCAN+U (U = 2.3 eV on Co)", "starting_structure": "a calculated one from the Materials Project"}, "ground_state": {"method": "r²SCAN+U", "program": "dft", "energy_above_hull_meV_per_atom": 15, "magnetic_order": "antiferromagnetic"}, "notes_on_the_results": {"notes": ["By Löwdin's projections, Co's d orbitals hold 7.25 electrons, and dxy + dx²−y² − (dxz + dyz)/2 − dz² is +0.01, with z along the axis of Vzz. These counts move charge from anions to cations, so they compare only between sites with like neighbours, and to about 0.03 electron. A positive imbalance makes Vzz more positive, but uneven p orbitals, which aren't counted, often outweigh it.", "Where the asymmetry is near 1, Vzz's sign and axis say little.", "The remaining notes are on the crystal's structure and ground state.", "The electrons with a U may settle in several states, and this is the lowest that a search found in this cell."]}, "run_times": {"this_property": ["r²SCAN+U single point with electric field gradients (24 atoms, 128 k-points, spin-polarised): 29 s on 16 vCPUs (AMD EPYC).", "r²SCAN+U single point (24 atoms, 128 k-points, spin-polarised): 56 s on 16 vCPUs (AMD EPYC).", "Together these used 23 vCPU-minutes."]}}